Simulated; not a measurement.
{"formula": "BaZn9Al2", "space_group": "I4_1/amd", "property": "plasma frequency and Fermi velocity", "method": {"name": "r²SCAN", "program": "The DFT code and BoltzTraP2 26.3.1", "known_error": "In our tests on 28 metals, its plasma frequencies missed the measured ones by 13% in the median and were mostly too high, most of all in the magnets Fe and FeSn, at 1.7 and 2.6 times the measured."}, "notes": ["BoltzTraP2 interpolated the bands from 2376 irreducible k-points. The sums over the Fermi surface are at 300 K, without spin–orbit coupling. The plasma frequency is Drude's, unscreened. All electrons are taken to have one mean free path λ, which isn't calculated. Correlations that make electrons heavier are left out."], "values": {"plasma_frequency_eV": 4.24, "rms_fermi_velocity_1e5_m_per_s": 6.18, "resistivity_times_mean_free_path_1e-16_ohm_m2": 18.0, "lowest_plasma_frequency_eV": 3.84, "highest_plasma_frequency_eV": 4.94, "resistivity_times_mean_free_path_along_best_axis_1e-16_ohm_m2": 14.2, "resistivity_times_mean_free_path_along_worst_axis_1e-16_ohm_m2": 20.7}, "structure": {"origin_choice": 2, "cell": {"a": 10.697, "c": 7.128}, "sites": [["Ba", "4a", 0, 0.75, 0.125], ["Zn", "4b", 0, 0.25, 0.375], ["Zn", "32i", 0.1239, 0.0431, 0.1804], ["Al", "8d", 0, 0, 0.5]], "relaxed_in": "r²SCAN", "starting_structure": "a calculated one from the Alexandria database"}, "ground_state": {"method": "r²SCAN", "program": "dft", "energy_above_hull_meV_per_atom": 44, "magnetic_order": "none"}, "notes_on_the_results": {"notes": ["The plasma frequency is 3.84 eV in the ab plane and 4.94 along c, with a root mean square of 4.24. On their own k-mesh, these sums have 0.31 states per eV and atom at the Fermi level.", "The resistivity times λ is 20.7 × 10⁻¹⁶ Ω m² in the ab plane and 14.2 along c, with a harmonic mean of 18.0."]}, "run_times": {"this_property": ["r²SCAN single point with band energies, 12 runs (24 atoms, 108 k-points): from 15 s (bands at 29 k-points) to 2.8 min (bands at 847 k-points) on 16 vCPUs, summing to 17 min.", "BoltzTraP2, band interpolation and Boltzmann transport, 6 runs (24 atoms, 8 bands): from 6 s (29 irreducible k-points) to 65 s (2,376 irreducible k-points) on 4 vCPUs (AMD EPYC), summing to 1.8 min.", "Together these used 4.7 vCPU-hours."]}}